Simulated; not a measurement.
{"formula": "V7S8", "space_group": "P-1", "property": "phonon spectrum", "method": {"name": "harmonic phonons by finite displacements in r²SCAN", "program": "The DFT code for the forces and phonopy 4.13 for the interpolation, with our own scripts for the force constants and sums", "known_error": "In our tests on crystals that r²SCAN makes magnetic metals, the highest optical frequency at Γ, without any longitudinal shift, was typically 4% from the measured one and at worst 19% (12 crystals), but it gave a stable ferromagnet (hcp Co) a large imaginary mode in two programs."}, "notes": ["The force constants are from frozen waves at 8 distinct wavevectors, on a superlattice that is at least 13 Å across.", "Its magnetic state has less symmetry than its space group, as has any distortion that comes with it, which can split modes, and where it makes two kinds of one named point, the softer is listed.", "The electrons are smeared by 0.15 eV, which weakens any anomaly that comes from the Fermi surface.", "The sums over the modes are given whether or not the crystal survives to each temperature, and leave out anharmonicity, thermal expansion, the electrons' part and the spins' part.", "The forces are those of its calculated ferrimagnetic order at 0 K.", "The k-points can move a metal's low modes far: in our tests a denser mesh raised one by half in one metal, and made a large imaginary one real in another.", "An instability that the Fermi surface causes between the calculated wavevectors could be missed, as could a weak one to a uniform strain.", "The Debye temperature is that of a Debye spectrum with the same mean frequency, and can lie far from the usual one, which rests on the sound waves.", "The dispersion's lines are in the reciprocal axes of the conventional cell, and run from Γ up to the wave that doubles the primitive cell. A point with * is interpolated, which is least sure for the lowest branches, and can make a real mode imaginary.", "Wavevectors q are in the reciprocal axes of the conventional cell.", "The remaining notes are on the crystal's structure and ground state.", "A non-collinear magnetic order, of which none was calculated, may be lower.", "r²SCAN can give a metal moments that are too large, or that the real one lacks, and can choose the wrong order.", "r²SCAN's large moments on V made several metals' volumes over 5% too large in our tests."], "caution": "Some of these results are doubtful; see the notes after them.", "values": {"has_imaginary_modes": false, "highest_frequency_cm-1": 367, "optical_frequencies_at_gamma_cm-1": [108, 131, 135, 145, 159, 162, 165, 168, 182, 186, 190, 194, 198, 202, 208, 212, 226, 240, 259, 260, 264, 275, 279, 280, 288, 293, 301, 305, 312, 314, 322, 324, 328, 329, 335, 339, 342, 350, 351, 354, 358, 362], "frequencies_at_zone_boundary_cm-1": {"q = (1/2, 0, 0)": [85, 95, 100, 125, 128, 138, 141, 148, 156, 167, 172, 177, 180, 185, 194, 198, 210, 214, 218, 222, 237, 252, 257, 263, 272, 286, 289, 292, 296, 298, 301, 308, 312, 318, 321, 327, 329, 332, 337, 342, 346, 352, 355, 359, 362], "q = (0, 1/2, 1/2)": [89, 92, 114, 121, 128, 141, 144, 153, 160, 168, 172, 176, 180, 181, 195, 200, 202, 206, 208, 218, 229, 257, 264, 265, 276, 285, 290, 292, 299, 305, 306, 308, 315, 316, 323, 327, 329, 332, 336, 342, 345, 350, 353, 355, 366], "q = (1/2, 1/2, 0)": [90, 95, 115, 118, 132, 145, 147, 151, 162, 166, 171, 175, 178, 182, 193, 199, 204, 214, 215, 218, 229, 258, 266, 269, 275, 284, 286, 294, 297, 301, 307, 310, 315, 319, 323, 323, 328, 331, 335, 342, 347, 350, 351, 354, 359], "q = (0, 0, 1/2)": [94, 107, 113, 116, 128, 136, 139, 144, 152, 155, 168, 173, 178, 188, 189, 192, 197, 205, 208, 220, 246, 255, 259, 268, 272, 277, 285, 289, 298, 307, 312, 314, 318, 320, 325, 330, 331, 335, 337, 343, 348, 354, 355, 358, 367], "q = (0, 1/2, 0)": [100, 107, 113, 117, 131, 139, 143, 153, 156, 159, 165, 172, 177, 187, 193, 197, 203, 210, 221, 226, 231, 256, 257, 264, 267, 284, 291, 292, 296, 301, 305, 311, 316, 318, 322, 325, 329, 331, 338, 340, 346, 352, 355, 360, 365], "q = (1/2, 1/2, 1/2)": [102, 108, 112, 114, 133, 140, 147, 149, 156, 162, 164, 172, 178, 185, 193, 196, 203, 214, 222, 227, 234, 257, 262, 268, 271, 286, 292, 298, 299, 303, 306, 308, 313, 321, 323, 325, 328, 333, 336, 340, 344, 351, 353, 355, 358], "q = (1/2, 0, 1/2)": [106, 120, 123, 127, 132, 139, 142, 144, 153, 155, 168, 170, 173, 179, 183, 189, 203, 212, 217, 221, 234, 260, 265, 274, 276, 289, 291, 296, 298, 306, 308, 310, 311, 319, 322, 324, 329, 333, 336, 342, 346, 351, 353, 354, 359]}, "dispersion_cm-1": {"(ζ, 0, 0)": {"ζ = 0": [0, 0, 0, 108, 131, 135, 145, 159, 162, 165, 168, 182, 186, 190, 194, 198, 202, 208, 212, 226, 240, 259, 260, 265, 275, 279, 280, 288, 293, 301, 305, 312, 314, 322, 324, 328, 329, 335, 339, 342, 350, 351, 354, 358, 362], "ζ = 1/4*": [48, 61, 81, 117, 127, 131, 143, 151, 157, 165, 174, 184, 189, 191, 194, 199, 206, 212, 215, 218, 236, 255, 259, 263, 275, 282, 285, 286, 295, 301, 304, 309, 311, 321, 324, 327, 329, 334, 337, 342, 349, 353, 353, 358, 361], "ζ = 1/2": [85, 95, 100, 125, 128, 138, 141, 148, 156, 167, 172, 177, 180, 185, 194, 198, 210, 214, 218, 222, 237, 252, 257, 263, 272, 286, 289, 292, 296, 298, 301, 308, 312, 318, 321, 327, 329, 332, 337, 342, 346, 352, 355, 359, 362]}, "(0, ζ, 0)": {"ζ = 0": [0, 0, 0, 108, 131, 135, 145, 159, 162, 165, 168, 182, 186, 190, 194, 198, 202, 208, 212, 226, 240, 259, 260, 265, 275, 279, 280, 288, 293, 301, 305, 312, 314, 322, 324, 328, 329, 335, 339, 342, 350, 351, 354, 358, 362], "ζ = 1/4*": [57, 60, 95, 122, 134, 136, 143, 146, 157, 159, 165, 176, 183, 189, 193, 200, 204, 210, 219, 224, 234, 257, 260, 267, 274, 280, 286, 289, 292, 299, 306, 311, 314, 320, 325, 326, 329, 333, 339, 340, 349, 351, 355, 361, 362], "ζ = 1/2": [100, 107, 113, 117, 131, 139, 143, 153, 156, 159, 165, 172, 177, 187, 193, 197, 203, 210, 221, 226, 231, 256, 257, 264, 267, 284, 291, 292, 296, 301, 305, 311, 316, 318, 322, 325, 329, 331, 338, 340, 346, 352, 355, 360, 365]}, "(0, 0, ζ)": {"ζ = 0": [0, 0, 0, 108, 131, 135, 145, 159, 162, 165, 168, 182, 186, 190, 194, 198, 202, 208, 212, 226, 240, 259, 260, 265, 275, 279, 280, 288, 293, 301, 305, 312, 314, 322, 324, 328, 329, 335, 339, 342, 350, 351, 354, 358, 362], "ζ = 1/4*": [63, 65, 94, 112, 120, 132, 141, 145, 154, 164, 173, 180, 187, 189, 194, 196, 202, 206, 213, 215, 236, 257, 265, 270, 273, 279, 283, 288, 293, 304, 307, 311, 316, 322, 326, 328, 330, 335, 339, 343, 348, 351, 355, 360, 363], "ζ = 1/2": [94, 107, 113, 116, 128, 136, 139, 144, 152, 155, 168, 173, 178, 188, 189, 192, 197, 205, 208, 220, 246, 255, 259, 268, 272, 277, 285, 289, 298, 307, 312, 314, 318, 320, 325, 330, 331, 335, 337, 343, 348, 354, 355, 358, 367]}}, "density_of_states": {"bin_width_cm-1": 20, "percent_of_modes": [0, 0, 0, 1, 2, 3, 7, 7, 7, 7, 8, 4, 3, 7, 9, 10, 12, 12, 2]}, "mean_frequency_cm-1": 244, "mean_frequency_by_element_cm-1": {"V": 205, "S": 279}, "debye_temperature_of_the_mean_frequency_K": 469, "widest_gap_cm-1": 0, "zero_point_energy_meV_per_atom": 45.5, "vibrational_free_energy_meV_per_atom": {"50 K": 45, "100 K": 44, "200 K": 33, "298 K": 12, "600 K": -91, "1000 K": -287}, "vibrational_entropy_J_per_K_mol_atoms": {"50 K": 1.0, "100 K": 5.4, "200 K": 15.9, "298 K": 24.1, "600 K": 40.4, "1000 K": 52.9}, "isochoric_heat_capacity_J_per_K_mol_atoms": {"50 K": 2.9, "100 K": 10.5, "200 K": 19.1, "298 K": 22.0, "600 K": 24.2, "1000 K": 24.7}, "isochoric_specific_heat_at_298_K_J_per_g_K": 0.539, "mean_on_site_force_constant_N_per_m": {"V": 143, "S": 157}, "rms_displacement_along_one_axis_at_298_K_Å": {"V": 0.075, "S": 0.073}, "rms_displacement_along_one_axis_at_0_K_Å": {"V": 0.043, "S": 0.046}, "rms_displacement_by_axis_at_298_K_Å": {"V": {"a": 0.079, "b": 0.078, "c": 0.073}, "S": {"a": 0.071, "b": 0.071, "c": 0.076}}}, "structure": {"cell": {"a": 6.925, "b": 7.015, "c": 6.731, "alpha": 58.68, "beta": 75.11, "gamma": 60.7}, "sites": [["V", "1a", 0, 0, 0], ["V", "1c", 0, 0.5, 0], ["V", "1d", 0.5, 0, 0], ["V", "2i", -0.0053, 0.7317, 0.498], ["V", "2i", 0.4914, 0.259, 0.4848], ["S", "2i", 0.1669, 0.0392, 0.2588], ["S", "2i", 0.1694, 0.549, 0.2385], ["S", "2i", 0.334, 0.9603, 0.7484], ["S", "2i", 0.3326, 0.4561, 0.7438]], "relaxed_in": "r²SCAN", "starting_structure": "a calculated one from the Alexandria database"}, "ground_state": {"method": "r²SCAN", "program": "dft", "energy_above_hull_meV_per_atom": 8, "magnetic_order": "ferrimagnetic", "kind_of_order_is_decided_in_this_method": false}, "notes_on_the_results": {"notes": ["The zone's boundary is listed only where a wave doubles the cell. The softest mode there has 67% of its kinetic energy on V and 33% on S, and moves the atoms mostly along b. V moves furthest.", "The spectrum has no gap wider than 6 cm⁻¹.", "It's calculated as a metal, without LO–TO splitting, so if the real crystal has a gap, the top of each band of modes may be too low.", "The remaining notes are on the crystal's structure and ground state.", "The magnetic order is undecided, since the lowest states are too close to rank with confidence.", "In its magnetic order, a distortion shifts atoms by up to 0.04 Å, which is averaged out in the structure that is given.", "The ground state's bands, in r²SCAN, touch or overlap only slightly, and that functional can close a real gap."]}, "run_times": {"this_property": ["r²SCAN single point, 424 runs (spin-polarised): from 28 s (15 atoms, 6×6×6 k-mesh) to 2.5 min (30 atoms, 108 k-points) on 16 vCPUs, summing to 10 h.", "phonopy, phonon spectrum and thermal properties from given force constants (15 atoms): 3 s on 4 vCPUs (AMD EPYC).", "phonopy, phonon density of states from given force constants (15 atoms): 2 s on 4 vCPUs (AMD EPYC).", "phonopy, phonon dispersion from given force constants (15 atoms): 1 s on 4 vCPUs (AMD EPYC).", "Together these used 161 vCPU-hours."]}}